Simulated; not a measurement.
{"formula": "GeAsTe3", "space_group": "P-31m", "property": "dielectric response", "method": {"name": "r²SCAN perturbation theory for the field, and r²SCAN+rVV10 finite displacements for the vibrations, at 0 K", "program": "dft", "known_error": "In our tests against measurements, in r²SCAN, electronic permittivities of main-group and closed-shell compounds were typically 4% too high (65 crystals), and static ones over 40 were from 6 to 130% too high, the largest worst (8, mostly measured at room temperature)."}, "notes": ["In our tests on crystals that have gaps under 1.5 eV and no Pb or Bi, the electronic permittivity was up to 40% off.", "The indices and the reflectance, at normal incidence, hold well below the gap and above the vibrations, and the polarisability is by Clausius and Mossotti's relation. A single permittivity is a mean over directions, and the single index and the reflectance follow from the mean electronic permittivity. The principal indices are listed lowest first, and the birefringence is their spread.", "Tensors have x along a and y in the plane of a and b, and a Born tensor is that of the atom at its site's listed position, with a row for each direction of the field.", "The listed frequencies are harmonic, at Γ and transverse, with each degenerate set given once. Stability away from Γ wasn't calculated.", "The values leave out spin–orbit coupling."], "caution": "Some of these results are doubtful; see the notes after them.", "values": {"static_permittivity": 70.1, "electronic_permittivity": 19.7, "ionic_permittivity": 50.4, "refractive_index": 4.44, "principal_refractive_indices": [3.427, 4.869, 4.869], "birefringence": 1.442, "reflectance_below_the_gap": 0.4, "electronic_polarisability_Å3_per_formula_unit": 31.3, "static_permittivity_tensor": [[98.8, 0, 0], [0, 98.8, 0], [0, 0, 12.8]], "electronic_permittivity_tensor": [[23.7, 0, 0], [0, 23.7, 0], [0, 0, 11.7]], "born_charges_e": [{"site": "Ge", "mean": 1.85, "tensor": [[2.93, 0, 0], [0, 2.93, 0], [0, 0, -0.3]]}, {"site": "As", "mean": 5.53, "tensor": [[7.34, 0, 0], [0, 7.34, 0], [0, 0, 1.92]]}, {"site": "Te", "mean": -2.46, "tensor": [[-3.18, 0, 1.65], [0, -3.66, 0], [0.55, 0, -0.54]]}], "infrared_active_frequencies_cm-1": [52, 59, 83, 111, 139, 193, 229], "permittivity_that_each_adds": [36.1, 0.09, 8.24, 5.17, 0.18, 0.09, 0.55], "other_optical_frequencies_cm-1": [23, 48, 58, 77, 96, 103, 108, 113, 136, 224, 300], "highest_polar_longitudinal_frequency_cm-1": 235}, "structure": {"cell": {"a": 7.033, "c": 7.112}, "sites": [["Ge", "2e", 0, 0, 0.1668], ["As", "2c", "1/3", "2/3", 0], ["Te", "6k", 0.355, 0, 0.2624]], "relaxed_in": "r²SCAN+rVV10", "starting_structure": "a guess, made by putting other elements into another crystal's structure, and relaxing or resizing it with learned potentials"}, "ground_state": {"method": "r²SCAN+rVV10", "program": "dft", "energy_above_hull_meV_per_atom": 15, "magnetic_order": "none"}, "notes_on_the_results": {"notes": ["The least direct gap is only 0.55 eV in r²SCAN, whose gaps are usually too narrow, so the electronic permittivity and the figures that follow from it may be too large. In our tests r²SCAN's ε∞ was 7% above measurement in GaAs, but 29% in Cu₂O, whose band edge has d states.", "Of the 50.4 that the ions add to the mean permittivity, 36.1 comes from the vibration at 52 cm⁻¹ (kinetic energy 82% Te and 13% As), 8.24 from that at 83 cm⁻¹ (49% Te and 42% As) and 5.17 from that at 111 cm⁻¹ (69% Te and 30% As). The polar vibrations' mean frequency, weighted by what each adds and taken over inverse squares, is 58 cm⁻¹.", "The lowest optical vibration's kinetic energy is 74% As and 26% Te, and the highest one's 98% Ge.", "The structure's symmetry forbids piezoelectricity.", "The remaining notes are on the crystal's structure and ground state.", "In r²SCAN+rVV10, a gap as narrow as this crystal's is often half the real one, or less."]}, "run_times": {"this_property": ["r²SCAN+rVV10 finite-difference Γ-point phonons with their ground state (10 atoms, 150 k-points): 63 s on 16 vCPUs (AMD EPYC).", "r²SCAN DFPT permittivity and Born charges with their ground state (10 atoms, 150 k-points, further k-points of its own for the field's response): 86 s on 16 vCPUs (AMD EPYC).", "Together these used 40 vCPU-minutes."]}}